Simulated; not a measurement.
{"formula": "Ni3RhSi2", "space_group": "Pmc2_1", "property": "electric field gradients and quadrupole couplings", "method": {"name": "r²SCAN", "program": "our DFT code", "known_error": "In our tests on 74 crystals, 83 quadrupole couplings of various elements lay typically 10% from the measured ones, and within 25% four times in five, though small ones can be far off."}, "notes": ["The gradients are for atoms at rest. Vzz is the tensor's principal value of largest size. A coupling is the size of eQVzz/h, for the isotope's tabulated quadrupole moment Q (Stone, IAEA, INDC(NDS)-0833, 2021). A site's number counts its element's sites in the structure's order."], "caution": "Some of these results are doubtful; see the notes after them.", "structure": {"cell": {"a": 3.599, "b": 6.893, "c": 5.549}, "sites": [["Ni", "2a", 0, 0.0738, 0], ["Ni", "2a", 0, 0.3004, 0.3976], ["Ni", "2b", 0.5, 0.1874, 0.6882], ["Rh", "2b", 0.5, 0.4244, 0.078], ["Si", "2a", 0, 0.3767, 0.7925], ["Si", "2b", 0.5, 0.1195, 0.2892]], "relaxed_in": "r²SCAN", "starting_structure": "a calculated one from the Alexandria database"}, "values": {"sites": {"Ni1": {"Vzz_1e21_V_per_m2": -2.28, "asymmetry": 0.18, "Vzz_axis": "towards a neighbouring Ni", "isotope": "61Ni", "quadrupole_coupling_size_MHz": 8.93, "highest_NQR_line_MHz": 4.49}, "Ni2": {"Vzz_1e21_V_per_m2": 0.95, "asymmetry": 0.3, "Vzz_axis": "at 39° to its shortest bond (to Si)", "isotope": "61Ni", "quadrupole_coupling_size_MHz": 3.73, "highest_NQR_line_MHz": 1.89}, "Ni3": {"Vzz_1e21_V_per_m2": -0.75, "asymmetry": 0.38, "Vzz_axis": "at 69° to its shortest bond (to Si)", "isotope": "61Ni", "quadrupole_coupling_size_MHz": 2.94, "highest_NQR_line_MHz": 1.5}, "Rh": {"Vzz_1e21_V_per_m2": -1.5, "asymmetry": 0.67}, "Si1": {"Vzz_1e21_V_per_m2": 1.61, "asymmetry": 0.23}, "Si2": {"Vzz_1e21_V_per_m2": -1.93, "asymmetry": 0.88}}}, "ground_state": {"method": "r²SCAN", "program": "our DFT code", "energy_above_hull_meV_per_atom": 0, "magnetic_order": "none"}, "notes_on_the_results": {"notes": ["By Löwdin's projections, Ni1's d orbitals hold 8.92 electrons, and dxy + dx²−y² − (dxz + dyz)/2 − dz² is −0.05, with z along the axis of Vzz; Ni2's d orbitals hold 8.92 electrons, and dxy + dx²−y² − (dxz + dyz)/2 − dz² is 0.00, with z along the axis of Vzz; Ni3's d orbitals hold 8.92 electrons, and dxy + dx²−y² − (dxz + dyz)/2 − dz² is −0.02, with z along the axis of Vzz. These counts move charge from anions to cations, so they compare only between sites with like neighbours, and to about 0.03 electron. A positive imbalance makes Vzz more positive, but uneven p orbitals, which aren't counted, often outweigh it.", "The gradient at Ni1, Ni2 and Ni3 is less sure than the known error says. In our repeats of gradients over 0.3 × 10²¹ V/m² that passed our other checks, our DFT code's and VASP's sizes differed by over a quarter at 17 of 48 sites of Ni and 12 of 44 of Ir, against 4% of all others.", "At Rh, Si1 and Si2, a coarser mesh of k-points may change the gradient by up to a quarter, or by 0.04 × 10²¹ V/m² where it is small.", "Where the asymmetry is near 1, Vzz's sign and axis say little."]}, "run_times": {"this_property": ["Our DFT code, r²SCAN single point with electric field gradients (12 atoms, 1,386 k-points): 37 s on 16 vCPUs (AMD EPYC).", "Our DFT code, r²SCAN single point with electric field gradients (12 atoms, 660 k-points): 64 s on 4 vCPUs (AMD EPYC).", "Our DFT code, r²SCAN single point (12 atoms, 660 k-points): 86 s on 4 vCPUs (AMD EPYC).", "Together these used 20 vCPU-minutes."]}}